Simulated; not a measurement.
{"formula": "Ba8MgGa2", "space_group": "Imm2", "property": "relaxed structure and formation energy", "method": {"name": "r²SCAN", "program": "dft", "known_error": "On alloys and other crystals with few anions or none in our tests, it missed measured formation enthalpies by 0.05 eV per atom and volumes by 1.5% on average. Its competing phases and elements may have used any of our builds. Put on one zero, their energies agreed within 0.13 meV per atom in nine of ten, but about one magnetic run in fifty ended in another state."}, "notes": ["A learned potential took the relaxation's first steps, and DFT finished it. No distortion of lower symmetry was looked for, except any that an order of spins or orbitals brings, so the crystal may be unstable against one.", "The hull is built from a list of measured and predicted phases of these elements, in the same method. Most of those were relaxed by a learned potential and then loosely by DFT, which in a few left the potential's cell as it was.", "The states at the Fermi level are averaged over about 0.1 eV.", "A label such as Ba1 counts that element's sites, in the structure's order.", "The formation energy is relative to bcc Ba, hcp Mg and α-Ga.", "Our list of phases has no other structure of this formula, so none was compared."], "caution": "Some of these results are doubtful; see the notes after them.", "structure": {"cell": {"a": 6.054, "b": 20.01, "c": 8.305}, "sites": [["Ba", "2a", 0, 0, 0], ["Ba", "2b", 0, 0.5, 0.2227], ["Ba", "4d", 0, 0.1637, 0.6443], ["Ba", "4d", 0, 0.2101, 0.1007], ["Ba", "4d", 0, 0.3968, 0.7751], ["Mg", "2a", 0, 0, 0.4335], ["Ga", "4d", 0, 0.3411, 0.3888]], "relaxed_in": "r²SCAN", "before_relaxation": {"source": "a calculated one from the Alexandria database", "space_group": "Imm2", "cell": {"a": 6.103, "b": 19.578, "c": 8.434}, "sites": [["Ba", "2a", 0, 0, 0], ["Ba", "2b", 0, 0.5, 0.2014], ["Ba", "4d", 0, 0.16, 0.6342], ["Ba", "4d", 0, 0.2109, 0.091], ["Ba", "4d", 0, 0.392, 0.7728], ["Mg", "2a", 0, 0, 0.4142], ["Ga", "4d", 0, 0.3394, 0.3797]]}}, "values": {"formation_energy_eV_per_atom": -0.162, "energy_above_hull_meV_per_atom": 38, "cohesive_energy_eV_per_atom": 2.31, "band_gap_eV": 0.0, "states_at_fermi_level_per_eV_per_atom": 0.68, "unenhanced_sommerfeld_coefficient_mJ_per_K2_per_mol_of_atoms": 1.6, "density_g_per_cm3": 4.17, "volume_Å3_per_atom": 45.73, "magnetic_order": "ferromagnetic", "kind_of_order_is_decided_in_this_method": true, "net_moment_μB_per_formula_unit": 2.24, "dimensions_of_bonding": 3, "is_polar": true, "nearest_neighbours_Å": {"Ba–Ga": 3.4, "Ba–Mg": 3.6}, "neighbours": {"Ba1": "1 Mg at 3.60 Å and 10 Ba (2 at 3.80 and 8 at 4.29 to 4.41 Å)", "Ba2": "2 Ga at 3.47 Å, 4 Ba (2 at 3.80 and 2 at 4.25 Å) and 2 Mg at 3.86 Å", "Ba3": "3 Ga (2 at 3.65 and 1 at 4.14 Å), 1 Mg at 3.71 Å and 9 Ba at 3.90 to 4.61 Å", "Ba4": "3 Ga (1 at 3.55 and 2 at 3.65 Å) and 8 Ba at 3.90 to 4.61 Å", "Ba5": "1 Ga at 3.40 Å, 2 Mg at 3.89 Å and 9 Ba at 3.98 to 4.61 Å", "Mg": "9 Ba at 3.60 to 3.89 Å", "Ga": "8 Ba (7 at 3.40 to 3.65 and 1 at 4.14 Å)"}, "lowest_mixture_of_other_formulas": [{"formula": "Ba", "share_of_atoms": 0.442}, {"formula": "Ba2MgGa", "space_group": "Cmcm", "share_of_atoms": 0.364, "formation_energy_eV_per_atom": -0.299, "structure_is_from": "Alexandria"}, {"formula": "Ba8Ga7", "space_group": "P2_13", "share_of_atoms": 0.195, "formation_energy_eV_per_atom": -0.468, "structure_is_from": "the Materials Project"}], "energy_above_that_mixture_meV_per_atom": 38}, "notes_on_the_results": {"notes": ["DFT often gives a metal weak moments that the real one lacks, so this one's may not be real."]}, "run_times": {"relaxation_and_ground_state": ["The learned potential PET-MAD, first guess at the structure, which DFT may not use (11 atoms): 13 s on 4 vCPUs (AMD EPYC).", "r²SCAN single point, 4 runs (11 atoms): from 16 s (72 k-points, light settings) to 64 s (72 k-points, spin-polarised, light settings) on 4 vCPUs, summing to 2.7 min.", "r²SCAN single point, 5 runs (spin-polarised, light settings): from 35 s (11 atoms, 72 k-points) to 2.2 min (22 atoms, 36 k-points) on 16 vCPUs (AMD EPYC), summing to 4.8 min.", "r²SCAN relaxation, 5 runs: from 18 s (11 atoms, 200 k-points, 2 steps) to 3.1 min (22 atoms, 100 k-points, spin-polarised, 4 steps) on 16 vCPUs (AMD EPYC), summing to 5.1 min.", "r²SCAN single point with band energies (11 atoms, 200 k-points, bands at 108 k-points, spin-polarised): 77 s on 16 vCPUs (AMD EPYC).", "Together these used 3.2 vCPU-hours."]}}